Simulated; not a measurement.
{"material": "amorphous SiO₂/largely crystalline HfO₂ with an oxide layer of Th, at 3.6×10¹⁴ cations/cm²", "family": "thinner and thicker dipole layers between amorphous silica and largely crystalline hafnia", "design": {"dopant": "Th", "codopant": null, "share": 50, "cations": 4}, "added_cations_1e14_per_cm2": {"Th": 3.63}, "method": "Learned potentials made this structure. NEP89 quenched the two films, and PET-MAD relaxed them, and then, with every mass set to 25 u, melted the middle of the stack at 5000 K, held it at 3200 K for 4.5 ps, cooled it to 1400 K in 9 ps and then to 100 K, and relaxed it. r²SCAN at 500 eV (PAW, Γ point, dipole correction) then relaxed it for up to 12 steps, towards 0.12 eV/Å. Atoms tagged 0 stayed where the potentials put them, and those tagged 2 moved as one body. The undoped stacks' and crystalline oxides' values were calculated beforehand in the DFT code, with the same PAW files. A threshold shift is the vacuum step of a blank, which is the same stack with a layer of HfO₂, less this stack's. The blank's layer has as many cations as this one. What HSE06 adds to the blank is taken from a blank with eight. No cell was tested for whether bonds still join the silica to the hafnia.", "check_against_measurements": "At this dose the method failed its check. With La, Al and Y, mean shifts from the blank were 0.165 V off, where predicting no shift gives 0.166, though the three came out in the measured order. From the stack with no layer, which wasn't the check's zero, they were 0.05 V off. The measured values were interpolated or scaled from other doses, and the other elements and quantities are unchecked at this one. No measured shift was compared for Th.", "limits": "There is no silicon channel, gate metal or fixed charge, and the layer was put at the interface by hand. The potentials have no explicit long-range electrostatics. PET-MAD's energies favour large dipoles more than r²SCAN's do, so it probably exaggerates differences between layers. The slab's free faces can set its gap. The melt's height is fixed by an assumed volume for each oxide, which the added thickness mostly repeats.", "note": "This is one small glass. Its step scatters from glass to glass by 0.6 to 1.2 V, depending on the layer, so only the mean of many is a prediction. A state's shares are as the DFT code divides it among the atoms, and another division would give other shares.", "zero_of_the_shifts": "The blank only adds HfO₂ to HfO₂, which should shift nothing, yet its vacuum step lies 0.21 ± 0.05 V from that of the stack with no layer, for an unknown cause. So the zero of these shifts is unsure by about that much, and those from the blank were mostly more negative than the measured ones.", "threshold_shift_of_all_cells_V": {"mean": -0.391, "standard_error": 0.071, "cells": 128, "mean_from_the_stack_with_no_layer": -0.178}, "r2SCAN": {"vacuum_step_hafnia_less_silica_eV": 0.756, "slab_gap_eV": 2.908, "highest_filled_state_shares": {"O": 0.95, "Si": 0.0, "Hf": 0.05, "Th": 0.0}, "lowest_empty_state_shares": {"O": 0.59, "Si": 0.39, "Hf": 0.0, "Th": 0.02}, "threshold_shift_V": -2.167, "largest_force_left_eV_per_angstrom": 0.053, "dopants": {"Th": {"effective_coordination_number": 5.54, "oxygen_bond_angstrom": 2.319, "share_of_its_oxygens_on_Si": 0.53, "share_of_its_oxygens_on_Hf": 0.68}}, "Si_O_Si_bridges": 42, "oxygens_on_one_Si": 11, "O_O_bonds": 0}, "structure_from_the_learned_potentials": {"cell_angstrom": [10.5, 10.5, 28.0], "elements": "O Si O Si O O Si Si O Si O Si O O O O Si O O O O Si Si O O O Si O O O O O Si O O O O Si O O O O Si O O Si Si Si O O O Si O O Si O O O O O O Si Si O O O O O Si Si Si Si O Hf O O Hf O O O Hf Hf O O O Hf O Hf O Hf O O Hf O O O O Hf O O O O O Hf Hf O O Hf Hf O O Hf Hf O Hf O O Hf O O O O O O O O Hf O Hf O Hf O O O O O O Hf O O O Hf Hf Hf Th Th O Th O O O Th O O O O", "tags": "001110000111110001010111100110010101011101101011111100110110000000000011112222222112121111212222121111112121222222222121111222211122121211112111111111111111", "positions_angstrom": [[10.264, 2.8, 5.289], [2.263, 7.018, 6.833], [4.641, 6.246, 11.926], [8.425, 1.756, 13.946], [3.797, 8.171, 10.473], [3.798, 2.827, 8.078], [10.419, 5.594, 7.329], [8.931, 3.667, 5.798], [3.517, 6.931, 5.83], [4.111, 7.794, 12.059], [5.153, 3.422, 13.562], [3.801, 2.602, 9.687], [8.555, 4.52, 11.492], [6.128, 0.847, 12.771], [2.628, 7.058, 8.414], [5.298, 7.05, 7.654], [6.586, 6.3, 8.246], [8.509, 2.084, 12.362], [7.691, 7.498, 8.311], [9.121, 6.702, 10.414], [1.378, 5.684, 6.65], [9.25, 3.058, 11.322], [5.608, 1.867, 13.848], [9.056, 2.532, 9.776], [0.529, 0.327, 10.815], [4.754, 1.205, 6.137], [3.985, 2.627, 6.474], [6.801, 9.912, 10.522], [0.362, 2.87, 11.641], [5.816, 10.239, 8.107], [1.142, 0.468, 5.919], [7.27, 6.905, 12.138], [9.658, 3.0, 8.359], [4.946, 8.881, 12.841], [2.437, 2.69, 5.925], [3.014, 4.682, 13.074], [10.167, 6.987, 8.105], [7.8, 5.921, 11.018], [4.054, 3.947, 10.571], [4.508, 1.192, 14.835], [7.506, 3.908, 5.011], [1.171, 8.267, 10.359], [5.868, 0.213, 9.623], [3.308, 9.922, 7.229], [4.231, 2.306, 18.793], [5.055, 7.336, 6.067], [0.432, 9.618, 9.771], [9.08, 7.623, 9.099], [6.716, 5.677, 9.77], [0.63, 5.346, 14.686], [9.398, 9.154, 9.516], [3.535, 5.114, 11.58], [1.452, 8.335, 6.325], [1.031, 9.946, 8.326], [2.472, 7.374, 9.963], [2.422, 1.966, 10.186], [5.306, 8.948, 5.843], [2.309, 5.96, 10.824], [5.025, 1.509, 9.962], [5.923, 6.235, 5.201], [10.247, 4.506, 8.511], [1.723, 9.815, 6.904], [6.281, 4.722, 5.772], [6.855, 5.044, 7.262], [4.933, 3.802, 5.844], [8.547, 2.899, 7.18], [9.44, 5.187, 6.107], [0.447, 2.175, 7.774], [0.943, 2.064, 6.204], [4.836, 10.209, 6.802], [1.409, 1.581, 11.422], [4.109, 4.424, 14.354], [2.443, 1.533, 16.943], [9.987, 9.436, 15.218], [0.623, 6.377, 22.925], [0.618, 8.819, 22.987], [9.372, 2.431, 22.564], [2.369, 6.426, 20.967], [4.118, 6.376, 22.924], [2.37, 1.179, 20.983], [2.369, 7.672, 22.556], [4.344, 5.987, 17.368], [7.598, 0.337, 19.354], [9.369, 9.151, 21.174], [3.862, 9.406, 16.16], [5.872, 2.431, 22.564], [9.339, 2.78, 14.813], [6.405, 2.046, 19.042], [8.684, 0.197, 14.141], [2.018, 6.642, 18.937], [5.866, 6.43, 20.966], [0.38, 2.192, 18.926], [0.622, 5.014, 21.448], [2.37, 3.897, 21.167], [7.621, 8.819, 22.989], [0.62, 3.576, 22.983], [7.037, 8.434, 14.79], [9.37, 7.675, 22.557], [7.644, 3.617, 19.478], [2.324, 5.791, 17.067], [9.466, 10.022, 17.006], [0.514, 7.395, 18.004], [5.726, 0.676, 17.437], [9.492, 0.594, 18.622], [4.12, 10.265, 21.465], [0.788, 10.291, 19.314], [9.373, 6.427, 20.97], [0.206, 5.966, 16.645], [7.621, 10.267, 21.467], [5.872, 3.901, 21.17], [7.621, 1.134, 22.942], [2.37, 2.429, 22.565], [0.62, 10.266, 21.465], [9.374, 3.897, 21.165], [7.623, 5.013, 21.446], [0.623, 1.132, 22.941], [4.118, 8.817, 22.985], [9.623, 3.775, 18.799], [4.121, 1.131, 22.94], [3.335, 3.486, 15.452], [5.996, 7.381, 17.308], [0.885, 0.434, 14.999], [8.568, 2.24, 17.62], [5.871, 9.155, 21.177], [7.624, 3.576, 22.979], [5.871, 1.183, 20.983], [5.869, 7.673, 22.556], [2.664, 7.887, 12.817], [4.872, 9.259, 17.777], [0.328, 3.851, 16.914], [4.12, 5.013, 21.448], [2.369, 9.152, 21.174], [3.825, 10.226, 19.229], [9.371, 1.178, 20.984], [8.78, 5.149, 17.329], [7.618, 6.378, 22.92], [2.189, 1.197, 12.753], [2.283, 1.174, 18.944], [0.617, 5.064, 19.34], [9.61, 8.463, 13.218], [4.119, 3.574, 22.981], [7.808, 3.643, 16.203], [4.408, 2.1, 16.773], [7.456, 6.947, 15.927], [2.894, 9.891, 14.297], [7.281, 9.157, 12.767], [3.96, 5.254, 19.135], [0.601, 6.934, 13.219], [7.018, 2.187, 14.724], [1.215, 8.339, 14.87], [4.61, 5.656, 15.239], [1.14, 2.758, 15.298], [5.985, 3.423, 17.074], [9.416, 7.372, 15.77], [3.64, 7.698, 18.268], [7.382, 5.202, 15.082]]}, "structure_after_r2SCAN": {"cell_angstrom": [10.5, 10.5, 28.0], "elements": "O Si O Si O O Si Si O Si O Si O O O O Si O O O O Si Si O O O Si O O O O O Si O O O O Si O O O O Si O O Si Si Si O O O Si O O Si O O O O O O Si Si O O O O O Si Si Si Si O Hf O O Hf O O O Hf Hf O O O Hf O Hf O Hf O O Hf O O O O Hf O O O O O Hf Hf O O Hf Hf O O Hf Hf O Hf O O Hf O O O O O O O O Hf O Hf O Hf O O O O O O Hf O O O Hf Hf Hf Th Th O Th O O O Th O O O O", "tags": "001110000111110001010111100110010101011101101011111100110110000000000011112222222112121111212222121111112121222222222121111222211122121211112111111111111111", "positions_angstrom": [[10.264, 2.8, 5.289], [2.263, 7.018, 6.833], [4.501, 6.083, 11.965], [8.166, 1.587, 13.781], [3.74, 8.076, 10.573], [3.798, 2.827, 8.078], [10.419, 5.594, 7.329], [8.931, 3.667, 5.798], [3.517, 6.931, 5.83], [3.965, 7.613, 12.165], [4.868, 3.133, 13.375], [3.755, 2.526, 9.681], [8.513, 4.448, 11.441], [5.946, 0.634, 12.59], [2.628, 7.058, 8.414], [5.298, 7.05, 7.654], [6.586, 6.3, 8.246], [8.289, 1.964, 12.203], [7.691, 7.498, 8.311], [9.042, 6.676, 10.422], [1.378, 5.684, 6.65], [9.135, 2.961, 11.283], [5.365, 1.605, 13.681], [9.015, 2.478, 9.724], [0.503, 0.284, 10.814], [4.754, 1.205, 6.137], [3.985, 2.627, 6.474], [6.618, 9.606, 10.504], [0.228, 2.801, 11.654], [5.816, 10.239, 8.107], [1.142, 0.468, 5.919], [7.151, 6.706, 12.174], [9.658, 3.0, 8.359], [4.831, 8.609, 13.031], [2.437, 2.69, 5.925], [2.788, 4.446, 12.899], [10.167, 6.987, 8.105], [7.74, 5.84, 11.002], [4.058, 3.888, 10.493], [4.341, 0.872, 14.693], [7.506, 3.908, 5.011], [1.137, 8.224, 10.312], [5.773, 0.066, 9.669], [3.308, 9.922, 7.229], [3.958, 1.94, 18.634], [5.055, 7.336, 6.067], [0.418, 9.584, 9.762], [9.07, 7.605, 9.112], [6.676, 5.644, 9.743], [0.609, 4.916, 14.565], [9.384, 9.139, 9.497], [3.414, 4.985, 11.502], [1.452, 8.335, 6.325], [1.031, 9.946, 8.326], [2.434, 7.313, 9.976], [2.353, 1.963, 10.226], [5.306, 8.948, 5.843], [2.234, 5.844, 10.705], [4.903, 1.359, 9.963], [5.923, 6.235, 5.201], [10.247, 4.506, 8.511], [1.723, 9.815, 6.904], [6.281, 4.722, 5.772], [6.855, 5.044, 7.262], [4.933, 3.802, 5.844], [8.547, 2.899, 7.18], [9.44, 5.187, 6.107], [0.447, 2.175, 7.774], [0.943, 2.064, 6.204], [4.836, 10.209, 6.802], [1.324, 1.559, 11.446], [3.826, 4.118, 14.198], [2.228, 1.108, 16.717], [9.642, 9.107, 15.081], [0.375, 5.952, 22.726], [0.37, 8.394, 22.787], [9.124, 2.006, 22.365], [2.12, 6.001, 20.767], [3.87, 5.951, 22.724], [2.122, 0.754, 20.783], [2.121, 7.247, 22.356], [4.248, 5.584, 17.207], [7.327, -0.058, 19.163], [9.121, 8.726, 20.974], [3.738, 9.079, 16.062], [5.624, 2.006, 22.365], [9.059, 2.621, 14.643], [6.12, 1.674, 18.911], [8.46, 0.041, 13.979], [1.903, 6.272, 18.764], [5.618, 6.005, 20.766], [0.138, 1.819, 18.744], [0.374, 4.589, 21.249], [2.122, 3.472, 20.968], [7.372, 8.394, 22.789], [0.372, 3.151, 22.784], [7.4, 8.274, 14.909], [9.121, 7.25, 22.358], [7.393, 3.276, 19.244], [2.194, 5.366, 16.93], [9.162, 9.554, 16.917], [0.392, 7.021, 17.825], [5.51, 0.401, 17.288], [9.213, 0.237, 18.456], [3.872, 9.84, 21.265], [0.527, 9.91, 19.112], [9.124, 6.002, 20.77], [0.139, 5.54, 16.527], [7.373, 9.842, 21.268], [5.623, 3.476, 20.97], [7.373, 0.709, 22.742], [2.122, 2.004, 22.365], [0.372, 9.841, 21.266], [9.126, 3.472, 20.966], [7.375, 4.588, 21.247], [0.375, 0.707, 22.742], [3.87, 8.392, 22.786], [9.407, 3.415, 18.614], [3.873, 0.706, 22.741], [3.083, 3.131, 15.263], [5.876, 7.027, 17.148], [0.519, 0.157, 14.865], [8.308, 1.894, 17.412], [5.623, 8.73, 20.978], [7.375, 3.151, 22.78], [5.622, 0.758, 20.783], [5.621, 7.248, 22.356], [2.478, 7.703, 12.812], [4.742, 8.89, 17.663], [0.029, 3.478, 16.765], [3.872, 4.588, 21.248], [2.121, 8.727, 20.974], [3.603, 9.842, 19.043], [9.123, 0.753, 20.784], [8.532, 4.925, 17.167], [7.37, 5.954, 22.72], [2.005, 1.215, 12.837], [2.024, 0.766, 18.747], [0.393, 4.696, 19.128], [9.477, 8.285, 13.047], [3.871, 3.149, 22.781], [7.519, 3.374, 16.09], [4.158, 1.786, 16.623], [7.5, 6.582, 15.974], [2.594, 9.667, 14.358], [7.118, 8.929, 12.799], [3.762, 4.871, 18.971], [0.382, 6.656, 13.261], [6.755, 1.982, 14.563], [0.997, 8.129, 14.825], [4.308, 5.353, 15.074], [0.875, 2.433, 15.08], [5.649, 3.226, 16.889], [9.463, 6.843, 15.401], [3.52, 7.313, 18.081], [7.072, 4.983, 15.014]]}, "run_times": ["melt and quench of 2 cells with the learned potential PET-MAD, 64 runs (156 atoms): 2,173 to 4,870 s each on 4 vCPUs (AMD EPYC, Intel Xeon).", "r²SCAN relaxation, 128 runs (156 atoms): 116 to 802 s each on 16 vCPUs (AMD EPYC, Intel Xeon).", "HSE06 single point, 4 runs (156 atoms): 356 to 681 s each on 16 vCPUs (AMD EPYC, Intel Xeon)."]}